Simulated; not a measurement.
{"formula": "LiN3", "space_group": "C2/m", "property": "a first look at the mean thermal expansion and, from orthorhombic up, each axis's", "method": {"name": "quasi-harmonic phonons in a learned potential, starting from the crystal as relaxed in r²SCAN", "program": "the learned potential PET-MAD", "settings": {"potential": "PET-MAD"}, "in_general": "The potential, not DFT, relaxes the crystal, whose phonons are calculated with it pulled and pushed. Grüneisen's relation gives the expansion, at the volume of 0 K. A potential's phonons can change erratically with strain. Which axis expands most is often wrong. The potential gives the forces and stresses. Our own scripts relax the crystal and take its compliance and force constants by finite differences, phonopy interpolates those, and the scripts sum over the modes."}, "caution": "Some of these results are doubtful; see the notes after them.", "structure": {"cell": {"a": 5.541, "b": 3.296, "c": 4.849, "beta": 105.03}, "sites": [["Li", "2a", 0, 0, 0], ["N", "2d", 0, 0.5, 0.5], ["N", "4i", 0.3849, 0, 0.2605]], "relaxed_in": "r²SCAN", "starting_structure": "a calculated one from the Materials Project"}, "values": {"mean_linear_thermal_expansion_at_300_K_by_a_learned_potential_in_10⁻⁶/K": null, "mean_linear_thermal_expansion_from_300_to_1000_K_by_a_learned_potential_in_10⁻⁶/K": null, "mean_Grüneisen_parameter_at_300_K_by_a_learned_potential": null, "thermal_pressure_coefficient_at_300_K_by_a_learned_potential_in_MPa/K": null, "Reuss_bulk_modulus_at_300_K_by_a_learned_potential_in_GPa": null, "heat_capacity_at_constant_pressure_at_300_K_by_a_learned_potential_in_J/(K·mol_of_atoms)": null, "thermal_expansion_along_a_at_300_K_by_a_learned_potential_in_10⁻⁶/K": null, "thermal_expansion_along_b_at_300_K_by_a_learned_potential_in_10⁻⁶/K": null, "thermal_expansion_along_c_at_300_K_by_a_learned_potential_in_10⁻⁶/K": null}, "notes_on_the_results": {"notes": ["Thermal expansion, quasi-harmonic to first order, in the learned potential PET-MAD, which learned r²SCAN: not settled, since on a structure that the potential relaxed and DFT didn't, the crystal's phonons, averaged over its pulls and pushes, have an imaginary mode of 54i cm⁻¹ at q = (0.25, 0, −0.04), which has 85% of its kinetic energy on N. It may be unstable, or turn so under a slight strain, but a potential can also invent such a mode. Here q is in the reciprocal axes of the conventional cell."]}, "run_times": {"this_calculation": ["The learned potential PET-MAD, relaxation (4 atoms): 19 s on 4 vCPUs (Intel Xeon).", "The learned potential PET-MAD, relaxation, and quasi-harmonic phonons in supercells (4-atom unit cell): 54 s on 4 vCPUs (Intel Xeon).", "Together these used 4.9 vCPU-minutes."]}}